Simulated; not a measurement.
{"formula": "Sr2YSbO6", "space_group": "P2_1/c", "property": "point defect", "of": {"defect": "Zr on Y's site"}, "method": {"name": "HSE06 supercell at one k-point, with the atoms held where r²SCAN left them after a search in PBEsol, and corrected for its size", "program": "VASP 6.6.1, with our DFT code for the band gap and the permittivities, and pydefect 0.10.1 for the correction"}, "notes": ["Charges from +1 to −3 were calculated, in a supercell of 80 atoms whose images lie 11.6 Å apart. There, at one mean-value k-point, away from Γ, VASP relaxed 19 defect structures with PBEsol, and then, with r²SCAN, the best at each charge that the defect held. A relaxation stops, often at its first step in the second functional, once it is predicted to gain under 4 meV more in the first or 8 meV in the second, and that gain is counted. One that runs out of steps may have up to 50 meV left. The size correction (after Kumagai and Oba) uses a static permittivity of 15.4 to 17.5 by axis.", "Where Zr has a partly filled d or f shell, its levels are less sure, since its structures and spins come from semilocal functionals, and a hybrid too can misplace such a shell.", "Only the nearest neighbours are listed, so longer bonds may be left out.", "The remaining notes are on the crystal's structure and ground state.", "The gap in r²SCAN is typically 20 to 30% too narrow, by our tests."], "caution": "Some of these results are doubtful; see the notes after them.", "values": {"host_band_gap_eV": 5.77, "stable_charges": [1, -1, -3], "transition_levels": [{"charges": "+1/-1", "above_valence_band_eV": 4.71, "below_conduction_band_eV": 1.06}, {"charges": "-1/-3", "above_valence_band_eV": 4.98, "below_conduction_band_eV": 0.8}]}, "structure": {"cell": {"a": 5.814, "b": 5.865, "c": 10.07, "beta": 125.03}, "sites": [["Sr", "4e", 0.2583, 0.0328, 0.7505], ["Y", "2a", 0, 0, 0], ["Sb", "2d", 0.5, 0, 0.5], ["O", "4e", 0.1893, 0.0201, 0.2651], ["O", "4e", 0.2683, 0.7008, 0.039], ["O", "4e", 0.3438, 0.228, 0.0414]], "relaxed_in": "r²SCAN", "starting_structure": "a calculated one from the Materials Project"}, "ground_state": {"method": "r²SCAN", "program": "our DFT code", "energy_above_hull_meV_per_atom": 0, "magnetic_order": "none"}, "notes_on_the_results": {"notes": ["VASP then ran HSE06 on five of the defect's structures and on the perfect cell, with the atoms held. Those are the states that were stable in r²SCAN or might become so, with any other spin that lay lowest in PBEsol but that neither of the two could hold, and the hybrid hasn't tested any other charge. The valence-band top is the perfect cell's highest level, moved by r²SCAN's step from its k-point to the true top, and the gap of 5.8 eV is HSE06's by our DFT code. These values leave out spin–orbit coupling, which hardly changes the ground state's gap.", "As the Fermi level rises through the gap, the defect's charge goes from +1 to −1, then −3. (+1/−1) lies 4.71 eV above the valence-band top and 1.06 eV below the conduction-band bottom. It takes more than one electron at once (negative U), and there the charge 0 lies 0.40 eV higher. (−1/−3) lies 4.98 eV above the valence-band top and 0.80 eV below the conduction-band bottom. It takes more than one electron at once (negative U), and there the charge −2 lies 0.43 eV higher.", "Counting from the valence-band top, the study from r²SCAN's energies, in the same gap, has (+1/0) at 4.49 eV; (0/−3) unsettled at 5.03 eV. That study's energy at a charge of 0 isn't plain r²SCAN's, whose self-interaction tends to spread a carrier. The trapped electron's energy is taken from its orbital, as calculated in the same structure without that carrier. Not all of that study's levels are settled.", "At a charge of +1, it has 6 O at 2.12 Å, where Y had 6 O at 2.23 Å. At a charge of −1, it has 6 O at 1.91 to 2.17 Å, where Y had 6 O at 2.23 Å. At a charge of −3, it has 6 O at 1.91 to 2.24 Å, where Y had 6 O at 2.23 Å, and 2 O atoms have moved 0.8 to 0.9 Å off their sites.", "With self-interaction taken out, the study in r²SCAN traps an electron 1.28 eV from the conduction-band bottom, at a charge of 0. Methods can differ by half an eV or more on such a carrier, even on one structure.", "In the study in r²SCAN, the last electron at a charge of −3 is bound hardly more deeply, if at all, than one that traps itself in the perfect crystal, which gains 0.75 eV with its self-interaction avoided. So it may belong or pass to the host, and that charge may not be stable. HSE06 often makes so wide a gap too narrow, by a few tenths of an eV or, in the widest, by over 2 eV, so levels may lie further from one edge or both than is given, and one just inside the true gap may be missed.", "The remaining notes are on the crystal's structure and ground state.", "Learned potentials relaxed some other structures of this formula and put them higher, and DFT didn't calculate them, so one may still be lower."], "on_the_method": {"known_error": "Twenty donors' levels were 0.13 eV from measured ones on average, but the eight deeper than 0.1 eV were 0.3 off and the worst 1.2."}}, "run_times": {"this_property": ["Our DFT code, r²SCAN single point (20 atoms, 36 k-points): 12 s on 4 vCPUs (AMD EPYC).", "Our DFT code, HSE06 single point with band energies (20 atoms, 24 k-points, bands at 4 k-points): 97 s on 16 vCPUs (AMD EPYC).", "Our DFT code, r²SCAN single point with band energies (20 atoms, 64 k-points, bands at 4 k-points): 16 s on 4 vCPUs (AMD EPYC).", "Our DFT code, r²SCAN DFPT Γ-point phonons, permittivity and Born charges with their ground state (20 atoms, 36 k-points, further k-points of its own for the field's response): 40 s on 16 vCPUs (AMD EPYC).", "pydefect, finite-size charge corrections, 28 runs: 2 to 3 s each on 4 vCPUs, summing to 73 s.", "Its runs, timed or not, include those on the perfect crystal, and the semilocal search for the defect's structures."]}}